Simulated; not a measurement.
{"formula": "BaTaSe3", "space_group": "P2_1/c", "property": "orbital make-up of the electronic states", "method": {"name": "r²SCAN+rVV10, with Löwdin's projections of the states", "program": "our DFT code", "known_error": "In our tests on 61 crystals, our DFT code and VASP agreed within 0.05 eV on a centre and 1 point on a share nine times in ten, but another choice of orbitals often changes a share by 10 to 60% of itself, and typically moves a centre by 0.1 eV, or by 0.3 for an early metal's d and 0.7 for a metal's p."}, "notes": ["Our DFT code projects the states on free atoms' orbitals, made orthogonal by Löwdin's method, and our own script averages over energy, so counts and shares are approximate.", "A shell's centre is the mean energy of the middle 80% of its filled states, over all its element's atoms, and its marks are the means around their 10% and 90% points. Its count includes its share of the bonds, so a formally empty shell has one too.", "Energies are from the valence-band top, and states are counted down to −17 eV. A shell may have gaps between its marks, so its centre is a mean and needn't be a level. Weight in a distant band can pull a mark far out, and the centre too.", "The shares of the highest filled and the lowest empty state are means over any states that are degenerate with them. Those within 0.3 eV can differ, since a flatter band nearby can outweigh that state.", "The rest of the states lies in shells that aren't named, such as most elements' outer s, or in no orbital, as between the atoms. Most metals' empty p shells aren't projected on, so their neighbours' counts and shares take in part of that weight.", "The empty d shell of Ba is projected on for the shares, and not for the counts.", "The d shell of Ba is wide enough to take in part of the neighbours' states, so its weight in the filled states can be too high.", "These states are calculated without spin–orbit coupling, which would split Ba 5p, Se 4p and Ta 5d."], "caution": "The crystal's structure or ground state is in some doubt; see the notes after the results.", "values": {"filled_shells": {"Ba 5p": {"electrons_per_atom": 6.0, "centre_eV": -13.48, "lower_mark_eV": -14.1, "upper_mark_eV": -12.4}, "Ta 5d": {"electrons_per_atom": 3.8, "centre_eV": null, "lower_mark_eV": null, "upper_mark_eV": -0.2}, "Se 4p": {"electrons_per_atom": 4.8, "centre_eV": -3.01, "lower_mark_eV": -4.9, "upper_mark_eV": -1.4}}, "shares_within_0.3_eV_of_the_valence_band_top_percent": {"Ta 5d": 68, "Se 4p": 25, "Ba 5d": 2, "the rest": 4}, "shares_within_0.3_eV_of_the_conduction_band_bottom_percent": {"Ta 5d": 66, "Se 4p": 21, "Ba 5d": 7, "the rest": 6}, "shares_of_the_highest_filled_state_percent": {"Ta 5d": 70, "Se 4p": 26, "Ba 5d": 2, "the rest": 3}, "shares_of_the_lowest_empty_state_percent": {"Ta 5d": 64, "Se 4p": 18, "Ba 5d": 10, "the rest": 7}}, "structure": {"cell": {"a": 9.113, "b": 6.494, "c": 10.629, "beta": 119.05}, "sites": [["Ba", "4e", 0.1424, 0.221, 0.1507], ["Ta", "4e", 0.4326, 0.7074, 0.4282], ["Se", "4e", 0.1325, 0.6919, 0.2248], ["Se", "4e", 0.3112, 0.0708, 0.4749], ["Se", "4e", 0.4447, 0.5789, 0.6535]], "relaxed_in": "r²SCAN+rVV10", "starting_structure": "a calculated one from the Alexandria database"}, "ground_state": {"method": "r²SCAN+rVV10", "program": "our DFT code", "energy_above_hull_meV_per_atom": 107, "magnetic_order": "none"}, "notes_on_the_results": {"notes": ["Part of Ta 5d lies far down, among the s bands, which pull its lower mark down to −8.3 eV, and can pull its centre too, which comes out at −3.04 eV, so neither is given as a value.", "The highest energy at which Ba 5p holds most of the states is −13.11 eV, with no empty range between that and the next filled states.", "The remaining notes are on the crystal's structure and ground state.", "The crystal's relaxation moved far from the starting structure.", "The crystal lies 107 meV per atom above another structure of this formula, one from the Materials Project in space group P6_3/mmc.", "At its size, the gap in r²SCAN+rVV10 is typically 20 to 40% too narrow, by our tests, and can be under half the real one."]}, "run_times": {"this_property": ["Our DFT code, r²SCAN+rVV10 single point with density of states, 2 runs (20 atoms, 80 k-points, 378-point k-mesh for the density of states): 2.4 to 2.5 min each on 16 vCPUs (Intel Xeon).", "Of these, the runs added for the analysis of the shells (methods run: r²SCAN+rVV10) used 39 vCPU-minutes.", "Of these, the runs added for the analysis of the band edges (methods run: r²SCAN+rVV10) used 38 vCPU-minutes.", "A calculation may also rest on runs that weren't added for it."]}}